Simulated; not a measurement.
{"material": "amorphous Sc₀.₈Ti₀.₂O₁.₆ on monolayer MoTe₂", "family": "amorphous insulators on monolayer channels", "design": {"channel": "MoTe2", "host": "Sc", "guest": "Ti", "share": 0.2, "nitrogen": 0}, "what": "one periodic stack of amorphous Sc₀.₈Ti₀.₂O₁.₆ and monolayer MoTe₂, with two interfaces", "formula": "Mo12Sc44Ti11H8O92Te24", "method": "A stack is periodic, with one perfect trigonal prismatic sheet of 12 formula units between the two faces of a film of the insulator. The film was melted and quenched alone by the learned potential PET-MAD, with every mass set to 25 u, and four hydrogens on each face, which extra anions balance (two H₂O in an oxide). Restraints kept it within 21 Å, the anions apart, and each hydrogen on an anion near its face. That potential, with D3's dispersion, laid the sheet on the film and set the stack's height. Then r²SCAN+rVV10 relaxed its atoms for up to about eight steps at Γ, and r²SCAN at one other k-point lined up the sheet and the film's middle by the potentials at their atoms. The insulator's edges are medians over 6 cells of the glass alone, which PET-MAD quenched and r²SCAN relaxed. They are from PBE0 with 1/ε∞ of exact exchange, in one snapshot of PET-MAD's zero-point and 300 K vibrations. The sheet is cut from the 2H crystal, as r²SCAN+rVV10 relaxes that. Its edges are the free sheet's in HSE06, each moved as spin–orbit coupling moves r²SCAN's. The code is our DFT code, but for the crystal, the spin–orbit shifts and the glass's ε∞, which are VASP's.", "check_against_measurements": {"summary": "This method failed its check, against 20 barriers for holes by photoemission on MoS₂ and WS₂ of one or more layers. A change of insulator was 1.31 eV off (root mean square), where 0.5 was allowed and predicting no change gives 1.28. The values were 1.0 eV off, and the worst, one each of TiO₂ and ZnO, 2.5 eV. Three changes of channel on silica were 0.95 eV off, against 0.57. Six conduction edges by internal photoemission were from 0.4 eV too low to 1.4 eV too high. These figures are from before hydrogen was tethered to the anions in the melt. The channel's gap, which the barrier for electrons subtracts, is unchecked, as are the density, the permittivity and the bonds.", "properties": {}}, "caveats": ["The barriers rest on the dipoles of the film's faces, which the potential and the assumed amount of hydrogen set, and the standard errors leave that out. The potential feels no long-range field, and nothing keeps a film unpolarised. So a stack's barriers are for the film's middle, between faces whose own can differ by 2 eV. An insulator that is grown on a sheet may meet it quite differently, and its screening of the sheet's gap isn't included.", "A stack has a gap if r²SCAN gives it over 0.3 eV at its one k-point. The others are averaged in, and the mean is unsound if they are the majority.", "By our own rule, a cell is partly crystallised if its cations' strongest Bragg peak is over half a perfect crystal's. Glassy ones have 0.15 to 0.4 of it, and some lie between.", "The hybrid's gaps of these glasses can miss those of real films by about 2 eV either way. Silica's is 9.9 eV against a measured 8.9 (Afanas'ev and Stesmans, 2000).", "The quick quench leaves defects in some films, such as molecules of water, or silicon with under four anions."], "this_stack": {"electron_barrier_ev": 1.651, "hole_barrier_ev": 2.51, "r2scan_gap_at_one_k_point_ev": 1.502}, "mean_of_all_stacks": {"electron_barrier_ev": 1.761, "hole_barrier_ev": 2.401, "percent_with_a_gap": 100.0}, "partly_crystallised": false, "strongest_bragg_peak_of_the_cations": 0.408, "closest_pair_across_without_hydrogen": {"atoms": "Te–O", "angstrom": 3.08}, "hydrogens_on_no_anion": 0, "quench_ps": 15.0, "structure_from_learned_potential": {"lattice_angstrom": [[12.271, 0.0, 0.0], [-6.135, 10.627, 0.0], [0.0, 0.0, 22.937]], "sites_fractional": [["Mo", 0.1189, 0.6318, 0.0623], ["Te", 0.7845, 0.2954, 0.9817], ["Te", 0.7832, 0.2955, 0.1367], ["Mo", 0.2849, 0.9608, 0.0589], ["Te", 0.9541, 0.6286, 0.981], ["Te", 0.9505, 0.6303, 0.1395], ["Mo", 0.1205, 0.13, 0.0587], ["Te", 0.7877, 0.7965, 0.9794], ["Te", 0.7864, 0.7967, 0.1359], ["Mo", 0.2861, 0.4614, 0.06], ["Te", 0.954, 0.1318, 0.9804], ["Te", 0.9525, 0.1281, 0.1369], ["Mo", 0.4529, 0.796, 0.0589], ["Te", 0.1179, 0.466, 0.9857], ["Te", 0.1188, 0.4615, 0.139], ["Mo", 0.4526, 0.2969, 0.0595], ["Te", 0.1198, 0.9626, 0.9804], ["Te", 0.1184, 0.9615, 0.1367], ["Mo", 0.6202, 0.6297, 0.0577], ["Te", 0.2867, 0.2968, 0.9806], ["Te", 0.2861, 0.2945, 0.1382], ["Mo", 0.7863, 0.9632, 0.058], ["Te", 0.451, 0.6277, 0.9798], ["Te", 0.4541, 0.6286, 0.136], ["Mo", 0.6182, 0.1273, 0.0594], ["Te", 0.2842, 0.7938, 0.9818], ["Te", 0.2883, 0.7974, 0.1389], ["Mo", 0.7862, 0.4643, 0.0595], ["Te", 0.4526, 0.1292, 0.9812], ["Te", 0.4503, 0.1272, 0.1364], ["Mo", 0.9529, 0.7954, 0.0586], ["Te", 0.6191, 0.4616, 0.9805], ["Te", 0.6194, 0.4647, 0.137], ["Mo", 0.9512, 0.2952, 0.0602], ["Te", 0.619, 0.9622, 0.98], ["Te", 0.6203, 0.9619, 0.1374], ["O", 0.4454, 0.502, 0.5172], ["Sc", 0.6295, 0.0865, 0.3874], ["Ti", 0.0734, 0.0356, 0.4679], ["Ti", 0.2197, 0.9021, 0.308], ["O", 0.4511, 0.6404, 0.4118], ["O", 0.5336, 0.5411, 0.3417], ["O", 0.7631, 0.4928, 0.341], ["O", 0.6133, 0.9482, 0.5927], ["Sc", 0.99, 0.707, 0.5712], ["O", 0.1448, 0.3618, 0.8696], ["O", 0.8831, 0.9588, 0.4581], ["O", 0.9176, 0.3666, 0.8551], ["Sc", 0.4891, 0.7399, 0.7925], ["O", 0.8641, 0.3288, 0.2775], ["O", 0.8202, 0.4795, 0.7525], ["Ti", 0.362, 0.8813, 0.4339], ["Sc", 0.0682, 0.1672, 0.6028], ["Sc", 0.5787, 0.0411, 0.5294], ["Sc", 0.3192, 0.8759, 0.7365], ["O", 0.2758, 0.3845, 0.4226], ["O", 0.375, 0.8379, 0.6615], ["Sc", 0.3956, 0.1599, 0.4101], ["O", 0.686, 0.0196, 0.4579], ["O", 0.4055, 0.2413, 0.5553], ["O", 0.7553, 0.48, 0.8639], ["O", 0.2547, 0.7681, 0.3674], ["Sc", 0.3982, 0.7931, 0.3094], ["O", 0.298, 0.1393, 0.786], ["O", 0.5067, 0.898, 0.3733], ["O", 0.0721, 0.185, 0.7948], ["O", 0.4749, 0.3344, 0.4493], ["O", 0.087, 0.595, 0.715], ["O", 0.0809, 0.1933, 0.5014], ["Sc", 0.4854, 0.5175, 0.7299], ["O", 0.2774, 0.5975, 0.3131], ["O", 0.2495, 0.9604, 0.3863], ["Sc", 0.2388, 0.5768, 0.7377], ["Ti", 0.7704, 0.0776, 0.6303], ["O", 0.6444, 0.2356, 0.806], ["Sc", 0.487, 0.235, 0.7667], ["Sc", 0.6973, 0.3283, 0.3066], ["O", 0.39, 0.6809, 0.5787], ["O", 0.2509, 0.1166, 0.4746], ["O", 0.8488, 0.1682, 0.7792], ["Sc", 0.0027, 0.4131, 0.6785], ["Sc", 0.3093, 0.3047, 0.5037], ["O", 0.5775, 0.285, 0.2438], ["Sc", 0.3669, 0.6178, 0.4908], ["O", 0.9874, 0.0937, 0.2932], ["Sc", 0.7363, 0.4637, 0.6641], ["O", 0.7686, 0.7054, 0.2777], ["Sc", 0.6141, 0.6033, 0.5728], ["O", 0.6829, 0.5799, 0.7074], ["Sc", 0.5157, 0.7879, 0.6397], ["Sc", 0.8042, 0.325, 0.5545], ["O", 0.9281, 0.8532, 0.6738], ["O", 0.2328, 0.8196, 0.485], ["O", 0.8849, 0.0367, 0.5738], ["O", 0.7397, 0.3672, 0.4832], ["O", 0.8361, 0.735, 0.5527], ["O", 0.5422, 0.1694, 0.3464], ["Sc", 0.8962, 0.6659, 0.3161], ["O", 0.0668, 0.3991, 0.3631], ["O", 0.1907, 0.5792, 0.4418], ["O", 0.6762, 0.1247, 0.6753], ["O", 0.775, 0.0902, 0.3367], ["Sc", 0.3963, 0.2985, 0.6376], ["O", 0.4672, 0.495, 0.6355], ["O", 0.9814, 0.6154, 0.4869], ["Sc", 0.5016, 0.1106, 0.6469], ["O", 0.1559, 0.8543, 0.5982], ["O", 0.0753, 0.061, 0.3885], ["Ti", 0.0038, 0.2971, 0.8172], ["O", 0.8497, 0.923, 0.7843], ["O", 0.6586, 0.4684, 0.584], ["O", 0.1834, 0.4737, 0.6601], ["O", 0.1465, 0.8532, 0.7258], ["O", 0.2236, 0.0379, 0.2704], ["O", 0.3283, 0.3345, 0.7155], ["Ti", 0.0853, 0.5416, 0.511], ["O", 0.4424, 0.8191, 0.4816], ["O", 0.0997, 0.109, 0.6918], ["O", 0.3704, 0.9312, 0.2755], ["Sc", 0.1786, 0.1515, 0.3159], ["O", 0.5315, 0.4104, 0.7879], ["O", 0.7791, 0.1565, 0.5525], ["O", 0.3585, 0.2216, 0.338], ["Ti", 0.2086, 0.1994, 0.7543], ["O", 0.7095, 0.5655, 0.4566], ["O", 0.91, 0.7354, 0.3943], ["O", 0.608, 0.2086, 0.5681], ["Sc", 0.2732, 0.0429, 0.5586], ["Sc", 0.1044, 0.3474, 0.4484], ["O", 0.073, 0.7734, 0.2868], ["O", 0.1152, 0.6234, 0.5779], ["Sc", 0.6531, 0.0899, 0.7629], ["O", 0.6396, 0.7262, 0.4903], ["O", 0.6201, 0.6772, 0.7886], ["O", 0.6634, 0.7456, 0.6296], ["O", 0.8785, 0.7235, 0.7816], ["Sc", 0.289, 0.7999, 0.5841], ["O", 0.9074, 0.6268, 0.6446], ["O", 0.7766, 0.9597, 0.6792], ["Sc", 0.8426, 0.87, 0.6048], ["O", 0.0731, 0.4024, 0.7596], ["Sc", 0.9875, 0.6775, 0.7221], ["Ti", 0.6442, 0.7011, 0.3157], ["O", 0.97, 0.3769, 0.503], ["O", 0.943, 0.1884, 0.4138], ["Sc", 0.8216, 0.7626, 0.4669], ["Sc", 0.7013, 0.5571, 0.7988], ["O", 0.4458, 0.6671, 0.7093], ["O", 0.4765, 0.0541, 0.4499], ["O", 0.5956, 0.9192, 0.7884], ["O", 0.0073, 0.594, 0.371], ["O", 0.7194, 0.8253, 0.3713], ["O", 0.9445, 0.2073, 0.6565], ["O", 0.3485, 0.5277, 0.7946], ["O", 0.4666, 0.0569, 0.7366], ["O", 0.2362, 0.3375, 0.2905], ["O", 0.3211, 0.743, 0.7843], ["Sc", 0.8253, 0.5039, 0.4263], ["Sc", 0.8663, 0.1027, 0.4951], ["Sc", 0.3057, 0.4897, 0.6046], ["Sc", 0.8834, 0.0134, 0.3698], ["O", 0.783, 0.2893, 0.384], ["O", 0.0368, 0.8736, 0.4822], ["Sc", 0.3433, 0.4858, 0.3481], ["O", 0.0984, 0.0277, 0.5792], ["O", 0.8502, 0.39, 0.6339], ["O", 0.4073, 0.9888, 0.5692], ["O", 0.3155, 0.0947, 0.6463], ["Ti", 0.1447, 0.5777, 0.3652], ["O", 0.5462, 0.289, 0.6804], ["Sc", 0.5951, 0.8269, 0.4361], ["Sc", 0.5398, 0.5293, 0.4372], ["Ti", 0.7929, 0.3852, 0.821], ["O", 0.2472, 0.3036, 0.591], ["Sc", 0.76, 0.7741, 0.7226], ["Sc", 0.084, 0.7749, 0.427], ["O", 0.2057, 0.4716, 0.5256], ["Sc", 0.9278, 0.0835, 0.7338], ["Sc", 0.5825, 0.3395, 0.5214], ["O", 0.541, 0.753, 0.2728], ["Sc", 0.4294, 0.1479, 0.2773], ["Ti", 0.8943, 0.2602, 0.3505], ["Sc", 0.123, 0.9575, 0.6646], ["H", 0.8766, 0.3113, 0.2378], ["H", 0.948, 0.0889, 0.2562], ["H", 0.5196, 0.7175, 0.2335], ["H", 0.1751, 0.3529, 0.2716], ["H", 0.9141, 0.8022, 0.8027], ["H", 0.1543, 0.4386, 0.8858], ["H", 0.7861, 0.9242, 0.8089], ["H", 0.3019, 0.465, 0.8243]]}, "structure_after_r2scan": {"lattice_angstrom": [[12.271, 0.0, 0.0], [-6.135, 10.627, 0.0], [0.0, 0.0, 22.937]], "sites_fractional": [["Mo", 0.07, 0.6261, 0.0615], ["Te", 0.7357, 0.2906, 0.9805], ["Te", 0.7373, 0.2906, 0.1359], ["Mo", 0.2341, 0.9553, 0.0596], ["Te", 0.9046, 0.6246, 0.9814], ["Te", 0.9011, 0.6241, 0.1391], ["Mo", 0.071, 0.123, 0.0582], ["Te", 0.7373, 0.7903, 0.9794], ["Te", 0.7356, 0.7915, 0.1364], ["Mo", 0.2362, 0.4552, 0.0595], ["Te", 0.9049, 0.1252, 0.9792], ["Te", 0.9032, 0.1229, 0.1359], ["Mo", 0.403, 0.7918, 0.0589], ["Te", 0.0702, 0.4617, 0.9834], ["Te", 0.0694, 0.4559, 0.1381], ["Mo", 0.4054, 0.2924, 0.0601], ["Te", 0.0696, 0.9558, 0.9799], ["Te", 0.068, 0.9564, 0.138], ["Mo", 0.5709, 0.6237, 0.0579], ["Te", 0.2395, 0.2906, 0.9807], ["Te", 0.2361, 0.2881, 0.1375], ["Mo", 0.7358, 0.9571, 0.0575], ["Te", 0.402, 0.6233, 0.9805], ["Te", 0.4044, 0.624, 0.136], ["Mo", 0.5703, 0.1228, 0.0591], ["Te", 0.2346, 0.7898, 0.9812], ["Te", 0.2376, 0.7914, 0.1389], ["Mo", 0.736, 0.4579, 0.0592], ["Te", 0.4025, 0.1237, 0.9814], ["Te", 0.4027, 0.122, 0.1365], ["Mo", 0.9029, 0.791, 0.0593], ["Te", 0.5703, 0.4564, 0.9798], ["Te", 0.5713, 0.4599, 0.1385], ["Mo", 0.9034, 0.2906, 0.0582], ["Te", 0.5687, 0.957, 0.9795], ["Te", 0.5712, 0.9571, 0.1374], ["O", 0.4569, 0.503, 0.5167], ["Sc", 0.6426, 0.0876, 0.3875], ["Ti", 0.0861, 0.0357, 0.466], ["Ti", 0.229, 0.9058, 0.3078], ["O", 0.4626, 0.6418, 0.4123], ["O", 0.5473, 0.5428, 0.3426], ["O", 0.7741, 0.4888, 0.341], ["O", 0.6252, 0.9501, 0.594], ["Sc", 0.002, 0.7064, 0.5721], ["O", 0.1552, 0.3752, 0.8714], ["O", 0.8962, 0.9609, 0.4585], ["O", 0.9233, 0.3672, 0.8565], ["Sc", 0.4985, 0.7389, 0.7926], ["O", 0.8696, 0.317, 0.2731], ["O", 0.8295, 0.4804, 0.7532], ["Ti", 0.3741, 0.882, 0.434], ["Sc", 0.082, 0.1698, 0.6047], ["Sc", 0.5902, 0.0409, 0.5296], ["Sc", 0.3326, 0.8778, 0.7384], ["O", 0.2881, 0.3857, 0.4217], ["O", 0.387, 0.839, 0.6627], ["Sc", 0.408, 0.1601, 0.4097], ["O", 0.699, 0.0204, 0.4584], ["O", 0.4162, 0.2425, 0.5549], ["O", 0.7601, 0.4809, 0.8644], ["O", 0.2641, 0.7655, 0.3701], ["Sc", 0.4074, 0.7938, 0.3105], ["O", 0.3083, 0.1418, 0.7848], ["O", 0.5163, 0.8978, 0.3742], ["O", 0.0847, 0.1916, 0.7965], ["O", 0.4859, 0.3346, 0.4491], ["O", 0.098, 0.5949, 0.714], ["O", 0.0957, 0.1956, 0.4995], ["Sc", 0.4965, 0.5186, 0.7292], ["O", 0.288, 0.5987, 0.3133], ["O", 0.2641, 0.9619, 0.386], ["Sc", 0.2476, 0.5759, 0.7388], ["Ti", 0.784, 0.0807, 0.6306], ["O", 0.653, 0.2363, 0.8063], ["Sc", 0.498, 0.236, 0.7671], ["Sc", 0.7089, 0.3252, 0.3046], ["O", 0.4032, 0.6828, 0.5793], ["O", 0.2631, 0.117, 0.4741], ["O", 0.8591, 0.1691, 0.7805], ["Sc", 0.0134, 0.4131, 0.6785], ["Sc", 0.3186, 0.3053, 0.5034], ["O", 0.5854, 0.2859, 0.2435], ["Sc", 0.3798, 0.619, 0.4917], ["O", 0.0004, 0.1215, 0.2967], ["Sc", 0.7483, 0.4649, 0.6649], ["O", 0.7827, 0.7086, 0.2788], ["Sc", 0.6281, 0.6059, 0.573], ["O", 0.6947, 0.5815, 0.707], ["Sc", 0.5276, 0.7899, 0.6411], ["Sc", 0.8148, 0.3261, 0.5537], ["O", 0.9418, 0.8559, 0.6735], ["O", 0.2443, 0.8184, 0.4856], ["O", 0.8996, 0.042, 0.574], ["O", 0.7486, 0.363, 0.4805], ["O", 0.8503, 0.7379, 0.5526], ["O", 0.5531, 0.1682, 0.3448], ["Sc", 0.9061, 0.6627, 0.3162], ["O", 0.0761, 0.3966, 0.3612], ["O", 0.1974, 0.5718, 0.441], ["O", 0.6898, 0.1277, 0.6758], ["O", 0.7802, 0.0785, 0.3373], ["Sc", 0.41, 0.2999, 0.6374], ["O", 0.4813, 0.4966, 0.6349], ["O", 0.9925, 0.6131, 0.4871], ["Sc", 0.514, 0.1114, 0.6473], ["O", 0.1679, 0.8557, 0.5986], ["O", 0.0843, 0.0557, 0.3861], ["Ti", 0.0127, 0.301, 0.8193], ["O", 0.8615, 0.9244, 0.7841], ["O", 0.6726, 0.4698, 0.5837], ["O", 0.1945, 0.4725, 0.6611], ["O", 0.1598, 0.8538, 0.726], ["O", 0.2295, 0.0392, 0.2701], ["O", 0.3391, 0.337, 0.7137], ["Ti", 0.0972, 0.5388, 0.5119], ["O", 0.4553, 0.821, 0.4824], ["O", 0.1109, 0.1114, 0.6932], ["O", 0.3786, 0.9309, 0.2762], ["Sc", 0.1893, 0.1561, 0.3154], ["O", 0.5425, 0.4126, 0.7865], ["O", 0.7896, 0.1573, 0.5527], ["O", 0.3675, 0.2206, 0.3382], ["Ti", 0.2204, 0.2053, 0.7549], ["O", 0.7195, 0.5652, 0.4584], ["O", 0.919, 0.729, 0.3956], ["O", 0.6191, 0.2097, 0.568], ["Sc", 0.2843, 0.0434, 0.5587], ["Sc", 0.1145, 0.348, 0.446], ["O", 0.0837, 0.7725, 0.2895], ["O", 0.1274, 0.6238, 0.5782], ["Sc", 0.6642, 0.0915, 0.7632], ["O", 0.6522, 0.7295, 0.4918], ["O", 0.6306, 0.6789, 0.7873], ["O", 0.6773, 0.7483, 0.6305], ["O", 0.8898, 0.7251, 0.781], ["Sc", 0.3001, 0.8006, 0.5856], ["O", 0.9199, 0.629, 0.6455], ["O", 0.7925, 0.9635, 0.6787], ["Sc", 0.8575, 0.8741, 0.6045], ["O", 0.0798, 0.4037, 0.7605], ["Sc", 0.0003, 0.6786, 0.7231], ["Ti", 0.6566, 0.7024, 0.3157], ["O", 0.9812, 0.3736, 0.5035], ["O", 0.954, 0.1868, 0.4126], ["Sc", 0.8328, 0.7633, 0.4669], ["Sc", 0.7115, 0.5605, 0.7991], ["O", 0.4533, 0.665, 0.709], ["O", 0.4894, 0.0554, 0.4501], ["O", 0.6053, 0.9172, 0.783], ["O", 0.0164, 0.5917, 0.3711], ["O", 0.7313, 0.8229, 0.3729], ["O", 0.9573, 0.2107, 0.6577], ["O", 0.359, 0.5279, 0.7953], ["O", 0.4789, 0.0592, 0.7364], ["O", 0.2542, 0.3431, 0.2902], ["O", 0.3315, 0.7421, 0.785], ["Sc", 0.8365, 0.5055, 0.4266], ["Sc", 0.8803, 0.1071, 0.4953], ["Sc", 0.3184, 0.4916, 0.6058], ["Sc", 0.8938, 0.0112, 0.3706], ["O", 0.7963, 0.2816, 0.3791], ["O", 0.0505, 0.8749, 0.4804], ["Sc", 0.3576, 0.4901, 0.3479], ["O", 0.1113, 0.03, 0.5807], ["O", 0.8627, 0.3924, 0.6329], ["O", 0.4187, 0.9892, 0.5699], ["O", 0.3286, 0.097, 0.6462], ["Ti", 0.1534, 0.5746, 0.3644], ["O", 0.5588, 0.2905, 0.6804], ["Sc", 0.607, 0.8281, 0.4368], ["Sc", 0.5503, 0.5268, 0.4367], ["Ti", 0.7998, 0.3868, 0.822], ["O", 0.2597, 0.3057, 0.5906], ["Sc", 0.7724, 0.7758, 0.7213], ["Sc", 0.0962, 0.7709, 0.4269], ["O", 0.2187, 0.4736, 0.5262], ["Sc", 0.9399, 0.087, 0.7353], ["Sc", 0.5937, 0.3398, 0.5214], ["O", 0.5493, 0.7523, 0.2745], ["Sc", 0.4381, 0.1489, 0.2763], ["Ti", 0.9064, 0.2501, 0.345], ["Sc", 0.1365, 0.96, 0.6659], ["H", 0.9034, 0.3303, 0.2342], ["H", 0.9573, 0.1149, 0.2605], ["H", 0.5341, 0.7287, 0.2336], ["H", 0.195, 0.3576, 0.2688], ["H", 0.9246, 0.8045, 0.8015], ["H", 0.1608, 0.4509, 0.8871], ["H", 0.795, 0.9224, 0.8077], ["H", 0.3114, 0.4692, 0.8264]]}, "definitions": "The barrier for holes is the channel's valence edge less the insulator's, and that for electrons is the insulator's conduction edge less the channel's. By our own rule, the glass's valence edge passes over one filled level for every 20 anions, which in oxides usually puts it 0.2 to 0.7 eV under the highest, and with nitrogen can put it further. Its conduction edge passes over up to as many empty levels that are spread over fewer than ten atoms.", "run_times": ["r²SCAN and HSE06 on the channel in our DFT code, 2 runs (3 to 12 atoms): 17 to 235 s each on 16 vCPUs (AMD EPYC, Intel Xeon).", "melt, quench and vibrations of the glass with PET-MAD, 6 runs (104 atoms): 1,713 to 5,032 s each on 4 vCPUs (AMD EPYC).", "r²SCAN relaxation of the glass in our DFT code, 6 runs (104 atoms): 136 to 363 s each on 16 vCPUs (AMD EPYC).", "levels of the glass in our DFT code, once with HSE06 and twice with dielectric-dependent PBE0, 6 runs (104 atoms): 237 to 515 s each on 16 vCPUs (AMD EPYC, Intel Xeon).", "melt and quench of the film with PET-MAD, 16 runs (155 atoms): 1,728 to 3,609 s each on 4 vCPUs (AMD EPYC).", "relaxation of the sheet on the film with PET-MAD and D3, 16 runs (191 atoms): 370 to 751 s each on 4 vCPUs (AMD EPYC, Intel Xeon).", "r²SCAN+rVV10 relaxation of the stack in our DFT code, 16 runs (191 atoms): 115 to 387 s each on 16 vCPUs (AMD EPYC, Intel Xeon)."]}